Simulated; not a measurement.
{"formula": "Ag2CdSnSe3S", "space_group": "Cm", "property": "infrared spectrum", "method": {"name": "r²SCAN+rVV10, from the harmonic vibrations at Γ and the Born charges, with the response to a field in r²SCAN", "program": "dft", "known_error": "In our tests of r²SCAN on 200 measured infrared and Raman lines of 41 crystals, half of the frequencies were within 1.6% and nine in ten within 7%, soft ones worst, but no intensity was compared with a measurement."}, "notes": ["By symmetry, the optical modes are 12A′ + 9A″, seen in both Raman and infrared spectra.", "The lines are at their harmonic, transverse frequencies. Stability away from Γ wasn't calculated. Only some are described one by one, mostly the strongest. Intensities are areas, averaged over directions and for a mole of the formula as it's written. A relative one has the largest as 100. Brackets give the direction of the field that is absorbed. Only the main shares of the kinetic energy are given. A line with no motion named may still stretch bonds.", "The remaining notes are on the crystal's structure and ground state.", "The ground state's two gaps alone don't show whether spin–orbit coupling has inverted the bands.", "r²SCAN+rVV10 puts Cu's and Ag's filled d levels too high, so such a compound's gap is typically 0.6 to 1.1 eV too narrow, and can close."], "caution": "Some of these results are doubtful; see the notes after them.", "structure": {"cell": {"a": 8.291, "b": 8.4, "c": 7.368, "beta": 123.91}, "sites": [["Ag", "4b", 0, 0.2329, 0], ["Cd", "2a", 0.497, 0, 0.4807], ["Sn", "2a", 1.0028, 0, 0.487], ["Se", "2a", 0.6323, 0, 0.2278], ["Se", "4b", 0.1203, 0.2435, 0.7353], ["S", "2a", 0.1244, 0, 0.2531]], "relaxed_in": "r²SCAN+rVV10", "starting_structure": "a calculated one from the Open Quantum Materials Database"}, "values": {"infrared_active_lines": 21, "strongest_line_cm-1": null}, "ground_state": {"method": "r²SCAN+rVV10", "program": "dft", "energy_above_hull_meV_per_atom": 18, "magnetic_order": "none"}, "notes_on_the_results": {"notes": ["In r²SCAN+rVV10 the least direct gap is only 0.24 eV, which is too small for us to rely on the response to a field. The response to a field didn't converge with the k-points. The DFT code puts the error of ε∞ at 1.8. So the spectrum's numbers are only as calculated, and none but the number of lines counts as a value.", "Of the other modes, the infrared spectrum allows those at 24, 33, 53, 56, 58, 109, 115, 151, 166, 200 and 242 cm⁻¹.", "The Born charges, as means over directions and each element's atoms, are 1.25 for Ag, 2.34 for Cd, 2.98 for Sn, −1.88 for Se and −2.19 for S.", "The highest longitudinal wave lies at 336 cm⁻¹.", "Spin–orbit coupling may invert the bands, and these values, which leave it out, could then be far off."]}, "run_times": {"this_property": ["r²SCAN+rVV10 finite-difference Γ-point phonons with their ground state (8 atoms, 180 k-points): 9.0 min on 16 vCPUs (Intel Xeon).", "r²SCAN DFPT permittivity and Born charges with their ground state, 2 runs (8 atoms): 5.8 min (180 k-points, 432-point k-mesh for the field's response in a reduced basis) and 20 min (800 k-points, 2,352-point k-mesh for the field's response in a reduced basis) on 16 vCPUs (AMD EPYC).", "Together these used 9.3 vCPU-hours."]}}